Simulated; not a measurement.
{"formula": "SrPdGe", "space_group": "P2_1/c", "property": "optical response and colour of a metal", "method": {"name": "r²SCAN", "program": "dft", "known_error": "In our tests on 21 metals, its reflectance near 633 nm missed the measured one by 4 percentage points in the median, but by 19 to 28 in copper, TiN and AuAl₂, and in an earlier test by 38 in VN."}, "notes": ["The spectrum is that of independent particles, without local fields or spin–orbit coupling. The free electrons' damping isn't calculated, but taken as 0.1 eV. The transitions between bands are smeared by 0.1 eV, and their lifetimes, which would smooth peaks and dips, are left out.", "A reflectance is a flat surface's at normal incidence, and the colour is that of its mirror reflection in daylight. They and ε are means over polarisations. The film is free-standing and has that mean ε, and the sunlight is AM1.5G. The sphere is far smaller than the wavelength, and a value for a range is a mean over photon energy.", "The lowest plasmon is taken as the first energy at which ε₁ rises through zero with an ε₂ under 2, or under 5 if that zero is sharp. The strongest peak of energy loss can lie far higher. Over 8 eV ε₁ often grazes zero, so the plasmon can be many eV wide, and another zero could have counted. Its energy hasn't been tested against measurement."], "structure": {"cell": {"a": 6.361, "b": 6.325, "c": 7.971, "beta": 118.21}, "sites": [["Sr", "4e", 0.1996, 0.1396, 0.3845], ["Pd", "4e", 0.3898, 0.6008, 0.316], ["Ge", "4e", 0.2558, 0.6377, 0.561]], "relaxed_in": "r²SCAN", "starting_structure": "a calculated one from the Alexandria database"}, "values": {"unscreened_plasma_energy_of_free_electrons_eV": 2.57, "least_unscreened_plasma_energy_over_polarisations_eV": 2.28, "polarisation_of_plasmon_and_onset": "in the direction in which the crystal conducts best", "lowest_plasmon_eV": 12.35, "interband_onset_eV": null, "reflectance_percent": {"450 nm": 44, "550 nm": 52, "633 nm": 53, "650 nm": 54}, "permittivity_at_633_nm": {"ε1": -2.6, "ε2": 16}, "interband_ε2": {"0.5 eV": 25, "0.75 eV": 34, "1 eV": 29, "1.25 eV": 28, "1.5 eV": 21, "2 eV": 15, "3 eV": 8.6, "5 eV": 4.9}, "plasmonic_quality_−ε1/ε2_at_633_nm": 0.17, "colour_CIELAB": {"L*": 77, "a*": -2, "b*": 7, "C*": 7}, "sunlight_absorbed_by_an_opaque_piece_percent": 47, "daylight_through_a_10_nm_film_percent": 32, "width_of_hyperbolic_range_eV": 0.0, "absorption_of_a_small_sphere_in_water_um2_per_um3": {"400 to 700 nm": 24, "700 to 1350 nm": 5.9}, "mean_interband_ε2_from_800_to_2500_nm": 28}, "ground_state": {"method": "r²SCAN", "program": "dft", "energy_above_hull_meV_per_atom": 0, "magnetic_order": "none"}, "notes_on_the_results": {"notes": ["The free electrons' plasma energy is 2.57 eV (2.9 at 20° from a, 2.6 along b and 2.3 at 48° from c). The plasmon is given for light polarised in the direction in which the crystal conducts best. That polarisation's ε₁ first rises through zero at 0.45 eV, but with an ε₂ of 31 that is too damped to count as a plasmon. The lowest zero that is sharp, or has little loss, is the plasmon at 12.35 eV.", "Up to 8 eV, the mean ε₂ of the transitions between bands has a local peak of 36 at 0.8 eV. For light polarised in the direction in which the crystal conducts best, the ε₂ of the transitions between bands is already over 1 at 0.3 eV, the lowest energy that is looked at, so no onset is given. A clear window, in which it stays under 1 just above the plasmon, is looked for only where the plasmon lies under 5 eV.", "At 633 nm, by axis, ε is −6.9 + 18i at 29° from a, −0.92 + 15i at 57° from c and −0.08 + 14i along b. Depending on the polarisation, the reflectance runs from 48 to 61%, a contrast of 13 points.", "The absorption of a small sphere of it in water has no strong, clear peak between 0.5 and 5 eV, but rises to 74 μm² per μm³ by 5 eV. The sphere's plasmon needs ε₁ near −3.5 and a small ε₂.", "From 3.15 eV to 5.54 eV, ε₁ is negative for one polarisation and positive for another, and that is the widest of several such stretches. But to count as hyperbolic it has to be larger in size than ε₂ in both, and no such range is 0.05 eV wide. Within that stretch it comes nearest at 3.87 eV, where ε is −0.70 + 6.1i at 42° from c and 0.61 + 5.3i along b."]}, "run_times": {"this_property": ["r²SCAN single point with independent-particle optics (12 atoms, 216 k-points, 108-point k-mesh for the optics, 205 bands, k·p interpolation between the k-points): 58 s on 16 vCPUs (AMD EPYC)."]}}